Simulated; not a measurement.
{"formula": "La4Zn2InAl", "space_group": "R-3m", "property": "optical response and colour of a metal", "method": {"name": "r²SCAN", "program": "dft", "known_error": "In our tests on 21 metals, its reflectance near 633 nm missed the measured one by 4 percentage points in the median, but by 19 to 28 in copper, TiN and AuAl₂, and in an earlier test by 38 in VN."}, "notes": ["The spectrum is that of independent particles, without local fields or spin–orbit coupling. The free electrons' damping isn't calculated, but taken as 0.1 eV. The transitions between bands are smeared by 0.1 eV, and their lifetimes, which would smooth peaks and dips, are left out.", "A reflectance is a flat surface's at normal incidence, and the colour is that of its mirror reflection in daylight. They and ε are means over polarisations. The film is free-standing and has that mean ε, and the sunlight is AM1.5G. The sphere is far smaller than the wavelength, and a value for a range is a mean over photon energy. The dip is the lowest clear local minimum from 390 to 750 nm, and its place is only rough.", "r²SCAN misplaces the f levels of La, so the transitions from or to them are unreliable.", "The lowest plasmon is taken as the first energy at which ε₁ rises through zero with an ε₂ under 2, or under 5 if that zero is sharp. The strongest peak of energy loss can lie far higher. Over 8 eV ε₁ often grazes zero, so the plasmon can be many eV wide, and another zero could have counted. Its energy hasn't been tested against measurement."], "structure": {"cell": {"a": 5.42, "c": 26.626}, "sites": [["La", "6c", 0, 0, 0.1285], ["La", "6c", 0, 0, 0.3783], ["Zn", "6c", 0, 0, 0.2503], ["In", "3a", 0, 0, 0], ["Al", "3b", 0, 0, 0.5]], "relaxed_in": "r²SCAN", "starting_structure": "a calculated one from the Alexandria database"}, "values": {"unscreened_plasma_energy_of_free_electrons_eV": 2.57, "least_unscreened_plasma_energy_over_polarisations_eV": 2.41, "polarisation_of_plasmon_and_onset": "none, as they are those of the mean ε", "lowest_plasmon_eV": 11.69, "interband_onset_eV": null, "reflectance_percent": {"450 nm": 61, "550 nm": 61, "633 nm": 58, "650 nm": 58}, "permittivity_at_633_nm": {"ε1": -1.9, "ε2": 24}, "dip_in_reflectance": {"wavelength_nm": 670, "reflectance_percent": 58}, "interband_ε2": {"0.5 eV": 46, "0.75 eV": 41, "1 eV": 36, "1.25 eV": 37, "1.5 eV": 32, "2 eV": 24, "3 eV": 9.7, "5 eV": 5.7}, "plasmonic_quality_−ε1/ε2_at_633_nm": 0.08, "colour_CIELAB": {"L*": 82, "a*": -3, "b*": 0, "C*": 3}, "sunlight_absorbed_by_an_opaque_piece_percent": 40, "daylight_through_a_10_nm_film_percent": 19, "width_of_hyperbolic_range_eV": 0.0, "absorption_of_a_small_sphere_in_water_um2_per_um3": {"400 to 700 nm": 16, "700 to 1350 nm": 4.4}, "mean_interband_ε2_from_800_to_2500_nm": 39}, "ground_state": {"method": "r²SCAN", "program": "dft", "energy_above_hull_meV_per_atom": 37, "magnetic_order": "none"}, "notes_on_the_results": {"notes": ["The free electrons' plasma energy is 2.57 eV (2.6 across c and 2.4 along c). The mean ε₁ first rises through zero at 0.39 eV, but with an ε₂ of 48 that is too damped to count as a plasmon. The lowest zero that is sharp, or has little loss, is the plasmon at 11.69 eV.", "The mean ε₂ of the transitions between bands is already over 1 at 0.3 eV, the lowest energy that is looked at, so no onset is given. A clear window, in which it stays under 1 just above the plasmon, is looked for only where the plasmon lies under 5 eV.", "Between 0.5 and 5 eV, a small sphere of it in water absorbs with its most prominent peak at 4.04 eV, where its cross-section for each volume is 83 μm² per μm³ and ε is −2.6 + 5.0i. The sphere's plasmon needs ε₁ near −3.5 and a small ε₂.", "From 0.33 eV to 0.42 eV, ε₁ is negative for one polarisation and positive for another. But to count as hyperbolic it has to be larger in size than ε₂ in both, and no such range is 0.05 eV wide. Within that stretch it comes nearest at 0.37 eV, where ε is −15 + 52i across c and 12 + 48i along c."]}, "run_times": {"this_property": ["r²SCAN single point with independent-particle optics (8 atoms, 256 k-points, 154 bands, k·p interpolation between the k-points): 84 s on 4 vCPUs (AMD EPYC)."]}}